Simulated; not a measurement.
{"formula": "BiB3O6", "space_group": "C2", "property": "relaxed structure and ground state", "method": {"name": "SCAN", "program": "VASP 6.6.1", "in_general": "The crystal is relaxed with density functional theory in VASP, a plane-wave PAW code, using SCAN, a meta-GGA functional, with spin. DFT starts from a learned potential's guess (PET-MAD or PET-OMat) where that lies near the starting structure, and from the starting structure too where the guess goes far. A few collinear magnetic orders are tried wherever a moment survives, and the relaxation keeps the starting symmetry unless such an order lowers it. All this is at 0 K, for perfectly ordered crystals, without zero-point energy, spin–orbit coupling, a Hubbard U or long-range dispersion forces. VASP gives the energies, forces and stresses, and our own optimiser moves the atoms and the cell, with the stress corrected for the finite cutoff.", "caveats": ["Spin–orbit coupling, which is left out, may narrow this gap. In our tests on 266 insulators with bismuth, pooled over methods from PBE and r²SCAN to hybrids and G₀W₀, it took 0.45 eV off the gap in the median, and up to 1.7."]}, "values": {"volume_Å3_per_atom": 11.16, "density_g_per_cm3": 5.02, "formation_energy_eV_per_atom": -2.271, "band_gap_eV": 4.13, "least_direct_gap_eV": 4.66, "magnetic_order": "none"}, "structure": {"cell": {"a": 7.14, "b": 4.966, "c": 6.517, "beta": 105.04}, "sites": [["Bi", "2a", 0, 0, 0], ["B", "2b", 0, 0.7013, 0.5], ["B", "4c", 0.248, 0.5494, 0.3046], ["O", "4c", 0.0931, 0.8799, 0.6827], ["O", "4c", 0.1446, 0.5316, 0.4485], ["O", "4c", 0.2092, 0.6989, 0.1228]], "relaxed_in": "SCAN", "starting_structure": "a measured one from the Crystallography Open Database", "before_relaxation": {"space_group": "C2", "cell": {"a": 7.116, "b": 4.993, "c": 6.508, "beta": 105.62}, "sites": [["Bi", "2a", 0, 0, 0], ["B", "2b", 0, 0.709, 0.5], ["B", "4c", 0.248, 0.556, 0.306], ["O", "4c", 0.092, 0.885, 0.684], ["O", "4c", 0.146, 0.541, 0.451], ["O", "4c", 0.208, 0.706, 0.124]]}}, "measured": ["Measured at an unlisted temperature: a = 7.116 Å, b = 4.993 Å, c = 6.508 Å and β = 105.62° (Acta Crystallographica C 40, 343, 1984; COD 2018871). The relaxed volume is 0.2% larger. In the measured cell, the relaxed fractional coordinates put every atom within 0.04 Å of its measured place."], "notes_on_the_results": {"notes": ["Relaxed BiB₃O₆: space group C2, 10 atoms in the primitive cell, 11.16 Å³ per atom, 5.02 g/cm³", "Neighbours: Bi has 6 O (2 at 2.12, 2 at 2.41 and 2 at 2.61 Å, the nearest two 90° apart). B1 has 4 O (2 at 1.44 and 2 at 1.49 Å). B2 has 3 O (1 at 1.34, 1 at 1.36 and 1 at 1.40 Å). O1 has 2 B at 1.40 and 1.49 Å (126° apart) and 1 Bi at 2.41 Å. O2 has 2 B at 1.34 and 1.44 Å (133° apart). O3 has 1 B at 1.36 Å and 2 Bi at 2.12 and 2.61 Å.", "Formation energy: −2.271 eV per atom, from rhombohedral Bi (space group R-3m), α-rhombohedral B (space group R-3m) and O₂ molecules.", "Magnetism: no moments survive from a start with parallel spins.", "Band gap (SCAN): 4.13 eV, indirect, from the zone-boundary point k = (1, 0, −0.5) to the zone-boundary point k = (0, 0, 0.5). The least direct gap is 4.66 eV, at the zone-boundary point k = (0, 0, 0.5). Spin–orbit coupling, which is left out, may narrow this gap. In our tests on 266 insulators with bismuth, pooled over methods from PBE and r²SCAN to hybrids and G₀W₀, it took 0.45 eV off the gap in the median, and up to 1.7. Here k is in the reciprocal axes of the conventional cell."]}, "run_times": {"this_calculation": ["VASP, SCAN single point, 2 runs (10 atoms): 73 s (48 k-points, spin-polarised, light settings) and 94 s (180 k-points) on 4 vCPUs (Intel Xeon).", "The learned potential PET-OMat, finite-difference Hessian to precondition DFT's relaxation (10 atoms): 12 s on 4 vCPUs (AMD EPYC).", "VASP, SCAN relaxation (10 atoms, 48 k-points, 7 steps): 3.8 min on 4 vCPUs (Intel Xeon).", "VASP, SCAN single point with band energies (10 atoms, 96 k-points, bands at 229 k-points): 6.6 min on 4 vCPUs (Intel Xeon).", "Together these used 53 vCPU-minutes."]}}